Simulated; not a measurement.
{"formula": "Ba2ZnWO6", "space_group": "Fm-3m", "property": "the electronic and static permittivities, Born charges and optical vibrations at Γ", "method": {"name": "the dielectric response, starting from the crystal as relaxed in r²SCANh", "program": "our DFT code", "run_in": "r²SCANh", "as_run": ["Our DFT code calculated the response to a field and the vibrations at Γ by perturbation theory in r²SCANh, for the relaxed crystal."], "by_quantity": ["birefringence: r²SCANh, of the electrons alone, at long wavelengths; in size", "refractive index: r²SCANh, of the electrons alone, at long wavelengths"], "in_general": "Perturbation theory gives the electronic permittivity and, except in most magnets, the Born charges. Where it can't take the ground state's functional, another stands in. Harmonic vibrations give the ions' part. Against measurements, r²SCAN's electronic permittivity was typically 5% off (HSE06's 2%), at worst 31% high or 66% low, and the top frequency 3%. Across 120 crystals, r²SCAN's static permittivity was typically 4% off below 20, and 21% above. Our DFT code gives the electrons' response and force constants. A repeat uses VASP. Our own scripts take slopes where runs give only forces or Berry phases, impose symmetry and sum rules, find the modes, and apply Gonze and Lee's formulas."}, "notes": ["Our DFT code calculated the response to a field and the vibrations at Γ by perturbation theory in r²SCANh, for the relaxed crystal."], "structure": {"cell": {"a": 8.109}, "sites": [["Ba", "8c", 0.25, 0.25, 0.25], ["Zn", "4a", 0, 0, 0], ["W", "4b", 0.5, 0.5, 0.5], ["O", "24e", 0.2631, 0, 0]], "relaxed_in": "r²SCANh", "starting_structure": "a calculated one from the Materials Project"}, "values": {"electronic_permittivity": 4.36, "static_permittivity": 31.3, "refractive_index": 2.089, "birefringence": 0, "lowest_optical_vibration_at_Γ_in_cm⁻¹": 122, "highest_vibration_at_Γ_without_the_longitudinal_shift_in_cm⁻¹": 831, "highest_vibration_at_Γ_with_the_longitudinal_shift_in_cm⁻¹": 831}, "notes_on_the_results": {"notes": ["Electronic permittivity ε∞, with the ions held: 4.36. Well below the gap and above the vibrations, the mean gives a refractive index of 2.089.", "Born charges in e, as means over directions: Ba +2.79, Zn +3.18, W +7.11, O −2.65 (principal values −4.14, −1.90 and −1.90).", "Static permittivity, with the ions free and the cell held: 31.3. Of the 27.0 that the ions add to the mean, 16.8 comes from the vibration at 150 cm⁻¹ (kinetic energy 74% Zn and 23% O), 5.36 from that at 304 cm⁻¹ (53% O and 41% W) and 3.70 from that at 134 cm⁻¹ (56% Ba, 23% W and 12% O). The polar vibrations' mean frequency, weighted by what each adds and taken over inverse squares, is 163 cm⁻¹.", "Optical vibrations at Γ, without the longitudinal shift, in cm⁻¹: 122 (×3), 134* (×3), 136 (×3), 150* (×3), 263 (×3), 304* (×3), 439 (×3), 539 (×2), 579* (×3), 831. Those marked * are infrared-active. The lowest one's kinetic energy is 100% Ba, and the highest one's 100% O. With the field that a long polar wave brings, the polar vibrations reach 712 cm⁻¹ at most, so the highest frequency is still the 831 of one that isn't polar."]}, "run_times": {"this_calculation": ["Our DFT code, r²SCANh DFPT Γ-point phonons with their ground state (10 atoms, 4×4×4 k-mesh): 2.4 min on 16 vCPUs (AMD EPYC).", "Our DFT code, r²SCANh single point (10 atoms, 16 k-points): 7 s on 16 vCPUs (AMD EPYC).", "Our DFT code, r²SCANh DFPT permittivity and Born charges with their ground state, 2 runs (10 atoms): 15 s (16 k-points) and 46 s (4×4×4 k-mesh) on 16 vCPUs (AMD EPYC).", "Together these used 56 vCPU-minutes."]}}